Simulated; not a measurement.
{"formula": "LiYF4", "space_group": "I4_1/a", "property": "effective masses", "method": {"name": "r²SCAN without spin–orbit coupling or phonons, as the bare bands' conductivity masses, averaged over each edge's carriers at 300 K", "program": "The DFT code and BoltzTraP2 26.3.1"}, "notes": ["A carrier's mass is the harmonic mean over directions.", "The distance to the next band is the least at one k-point, among the states within 0.1 eV of the edge.", "Coordinates of k are in the reciprocal axes of the conventional cell.", "The remaining notes are on the crystal's structure and ground state.", "The gap of a halide in r²SCAN is typically 25 to 35% too narrow, by our tests."], "caution": "Some of these results are doubtful; see the notes after them.", "values": {"electron_mass_mₑ": 18, "electron_masses_by_direction_mₑ": {"in the ab plane": 16, "along c": 23}, "electron_density_of_states_mass_mₑ": 16, "effective_density_of_conduction_states_at_300_K_per_cm3": 1.7e+21, "conduction_bottom_at": "Γ", "distance_to_the_next_conduction_band_eV": 0.0, "hole_mass_mₑ": 12, "hole_masses_by_direction_mₑ": {"in the ab plane": 15, "along c": 7.7}, "hole_density_of_states_mass_mₑ": 21, "effective_density_of_valence_states_at_300_K_per_cm3": 2.4e+21, "valence_top_at": "zone-boundary point k = (0, 0, 1)", "distance_to_the_next_valence_band_eV": 0.0}, "structure": {"origin_choice": 2, "cell": {"a": 5.158, "c": 10.73}, "sites": [["Li", "4a", 0, 0.25, 0.125], ["Y", "4b", 0, 0.25, 0.625], ["F", "16f", 0.1638, 0.0305, 0.794]], "relaxed_in": "r²SCAN", "starting_structure": "a calculated one from the Materials Project"}, "ground_state": {"method": "r²SCAN", "program": "dft", "energy_above_hull_meV_per_atom": 0, "magnetic_order": "none"}, "notes_on_the_results": {"notes": ["Two bands meet at the valence top.", "The remaining notes are on the crystal's structure and ground state.", "The crystal's relaxation began in space group C2/c with 12 atoms in the primitive cell, and ended within 0.03 Å of the higher symmetry of space group I4_1/a.", "Learned potentials relaxed some other structures of this formula and put them higher, and DFT didn't calculate them, so one may still be lower."], "on_the_method": {"known_error": "We have no test on bands as narrow as its electrons' and holes', whose masses depend strongly on the functional, and whose real carriers often hop as small polarons."}}, "run_times": {"this_property": ["r²SCAN single point with band energies (12 atoms, 75 k-points, bands at 107 k-points): 11 s on 4 vCPUs (AMD EPYC).", "r²SCAN single point with band energies, 4 runs (12 atoms, 75 k-points): from 9 s (bands at 295 k-points) to 13 s (bands at 320 k-points) on 16 vCPUs (AMD EPYC), summing to 40 s.", "BoltzTraP2, band interpolation and Boltzmann transport (12 atoms, 9 bands, 617 irreducible k-points): 12 s on 4 vCPUs (Intel Xeon).", "Together these used 12 vCPU-minutes."]}}